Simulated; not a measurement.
{"formula": "Zn2SnSiN4", "space_group": "Pmn2_1", "property": "Seebeck coefficient against doping and temperature", "of": {"carriers": "electrons"}, "method": {"name": "Boltzmann equation at a constant relaxation time, on HSE06's bands with spin–orbit coupling, as our own script fitted them to its levels and r²SCAN's", "program": "The DFT code and BoltzTraP2 26.3.1", "known_error": "In our only tests with gaps over 1 eV in r²SCAN, on three oxides and TiCoSb, whose gaps reach 2.2 eV, it fell short of all 14 measured coefficients, typically by a third."}, "notes": ["BoltzTraP2 interpolated the bands from 271 k-points that symmetry leaves distinct, and misses further points near the edges by about 1 meV.", "Each mass is that of one parabolic band with as many electrons and the same conductivity or Seebeck coefficient.", "The values without an axis are for grains of all orientations side by side.", "While one sign of carrier conducts, the coefficient depends on how the relaxation time changes with energy, and not on its length. The second set of values has scattering in proportion to the density of states, which in doped crystals missed measurements by more, nearly always falling short, and sometimes had the wrong sign.", "The highest power factor is sought among the dopings of 10¹⁷ to 10²¹ per cm³ that give the coefficient the carriers' own sign, and leave the Fermi level within 0.5 eV of the gap.", "Doping only moves the Fermi level in the static crystal's bands, which is crude at 10²¹ per cm³. Phonon drag and polarons are left out, and whether the crystal can be so doped or so heated isn't calculated.", "The remaining notes are on the crystal's structure and ground state.", "The gap in r²SCAN is typically 20 to 30% too narrow, by our tests."], "caution": "Some of these results are doubtful; see the notes after them.", "structure": {"cell": {"a": 6.348, "b": 5.623, "c": 5.256}, "sites": [["Zn", "4b", 0.2486, 0.1654, 0], ["Sn", "2a", 0, 0.347, 0.5001], ["Si", "2a", 0, 0.6733, 0.0013], ["N", "2a", 0, 0.3771, 0.8934], ["N", "2a", 0, 0.6765, 0.3331], ["N", "4b", 0.2246, 0.8224, 0.8881]], "relaxed_in": "r²SCAN", "starting_structure": "a calculated one from the Alexandria database"}, "values": {"net_doping_per_cm3": [1e+18, 1e+19, 1e+20, 1e+21], "seebeck_coefficient_microvolt_per_K": {"300 K": [-315, -138, -37, null], "600 K": [-406, -216, -73, null], "900 K": [-461, -267, -105, null]}, "seebeck_coefficient_with_scattering_by_density_of_states_microvolt_per_K": {"300 K": [-266, -99, -18, null], "600 K": [-354, -168, -39, null], "900 K": [-406, -214, -60, null]}, "seebeck_coefficient_by_axis_microvolt_per_K": {"a": {"300 K": [-316, -138, -38, null], "600 K": [-407, -217, -74, null], "900 K": [-462, -268, -107, null]}, "b": {"300 K": [-315, -137, -37, null], "600 K": [-405, -215, -72, null], "900 K": [-460, -266, -104, null]}, "c": {"300 K": [-315, -137, -37, null], "600 K": [-406, -215, -72, null], "900 K": [-460, -266, -104, null]}}, "conductivity_over_relaxation_time_1e18_per_ohm_m_s": {"300 K": [0.11, 1.1, 9.3, null], "600 K": [0.1, 1.0, 9.1, null], "900 K": [0.1, 0.98, 8.8, null]}, "conductivity_over_relaxation_time_by_axis_1e18_per_ohm_m_s": {"a": {"300 K": [0.12, 1.2, 10, null], "600 K": [0.11, 1.1, 10, null], "900 K": [0.11, 1.1, 9.9, null]}, "b": {"300 K": [0.097, 0.94, 8.0, null], "600 K": [0.092, 0.9, 7.9, null], "900 K": [0.087, 0.86, 7.7, null]}, "c": {"300 K": [0.11, 1.1, 9.4, null], "600 K": [0.11, 1.1, 9.3, null], "900 K": [0.1, 1.0, 9.0, null]}}, "fermi_level_above_the_conduction_band_bottom_eV": {"300 K": [-0.03, 0.06, 0.29, null], "600 K": [-0.11, 0.02, 0.27, null], "900 K": [-0.22, -0.03, 0.26, null]}, "conductivity_mass_in_electron_masses": {"300 K": [0.26, 0.26, 0.3, null], "600 K": [0.27, 0.27, 0.31, null], "900 K": [0.28, 0.29, 0.32, null]}, "seebeck_mass_in_electron_masses": {"300 K": [0.25, 0.25, 0.27, null], "600 K": [0.25, 0.25, 0.27, null], "900 K": [0.26, 0.26, 0.27, null]}, "highest_power_factor_over_relaxation_time_1e10_W_per_m_K2_s": {"300 K": 2.0, "600 K": 5.6, "900 K": 10}, "doping_at_that_power_factor_per_cm3": {"300 K": 1e+19, "600 K": 3e+19, "900 K": 6e+19}, "seebeck_coefficient_at_that_power_factor_microvolt_per_K": {"300 K": -132, "600 K": -133, "900 K": -136}, "gap_of_these_bands_eV": 2.56}, "ground_state": {"method": "r²SCAN", "program": "dft", "energy_above_hull_meV_per_atom": 21, "magnetic_order": "none"}, "notes_on_the_results": {"notes": ["The bands are r²SCAN's, corrected by a fit to HSE06's own levels at 40 k-points. Near the edges the fit misses a point that is left out of it by about 2 meV, on average.", "The bands have a gap of 2.56 eV, against a gap of 1.60 eV in r²SCAN with spin–orbit coupling.", "Within 0.3 eV of their bottom, the conduction bands have minima at Γ (one valley).", "A null Seebeck coefficient at one doping is where the Fermi level would lie over 0.5 eV beyond the gap, which wasn't calculated."]}, "run_times": {"this_property": ["r²SCAN+SOC single point with band energies, 5 runs (16 atoms, 48 k-points): from 13 s (bands at 10 k-points) to 47 s (bands at 122 k-points) on 16 vCPUs (AMD EPYC), summing to 2.3 min.", "Gaussian-process model of a hybrid's correction to the bands, 3 runs: 2 to 3 s each on 4 vCPUs (AMD EPYC), summing to 7 s.", "HSE06+SOC single point with band energies, 2 runs (16 atoms, 24 k-points, light settings): 2.6 min (bands at 18 k-points) and 2.7 min (bands at 12 k-points) on 16 vCPUs (AMD EPYC).", "BoltzTraP2, band interpolation and Boltzmann transport (16 atoms, 14 bands, 271 irreducible k-points): 6 s on 4 vCPUs (AMD EPYC).", "BoltzTraP2, band interpolation and search for valleys (16 atoms, 14 bands, 271 irreducible k-points): 3 s on 4 vCPUs (AMD EPYC).", "Together these used 2.0 vCPU-hours."]}}